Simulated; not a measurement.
{"formula": "BaCu2MnBr8", "space_group": "C2/m", "property": "orbital make-up of the electronic states", "method": {"name": "r²SCAN+U+rVV10 (U = 3 eV on Cu and 1.7 eV on Mn), with Löwdin's projections of the states", "program": "our DFT code", "known_error": "In our tests on eleven compounds of Cr to Ni, VASP's U, which acts on other orbitals than our DFT code's, gave the d states 1 to 9 points more of the valence edge, in one made the lowest empty state another band's, and moved the d states' centre up by up to 0.4 eV and the anion's p down by up to 0.6 in the five where those were compared, while another choice of orbitals often changes a share by 10 to 60% of itself."}, "notes": ["Our DFT code projects the states on free atoms' orbitals, made orthogonal by Löwdin's method, and our own script averages over energy, so counts and shares are approximate.", "A shell's centre is the mean energy of the middle 80% of its filled states, over all its element's atoms, and its marks are the means around their 10% and 90% points. Its count includes its share of the bonds, so a formally empty shell has one too.", "Energies are from the valence-band top, and states are counted down to −12 eV, or −17 for Ba 5p and Br 4p. A shell may have gaps between its marks, so its centre is a mean and needn't be a level. Weight in a distant band can pull a mark far out, and the centre too.", "The U lowers the filled states of the shell that it acts on and raises the empty ones, so these figures depend on its size.", "The shares of the highest filled and the lowest empty state are means over any states that are degenerate with them. Those within 0.3 eV can differ, since a flatter band nearby can outweigh that state.", "The rest of the states lies in shells that aren't named, such as most elements' outer s, or in no orbital, as between the atoms. Most metals' empty p shells aren't projected on, so their neighbours' counts and shares take in part of that weight.", "The empty d shell of Ba is projected on for the shares, and not for the counts.", "The d shell of Ba is wide enough to take in part of the neighbours' states, so its weight in the filled states can be too high.", "These states are calculated without spin–orbit coupling, which would split Ba 5p and Br 4p.", "The remaining notes are on the crystal's structure and ground state.", "In our tests on five chlorides and bromides, the gap in r²SCAN with a U was up to 1.5 eV too narrow.", "r²SCAN+U+rVV10 can choose the wrong magnetic order, or give one to a crystal that really has none.", "Where Cu is beyond divalent, the gap and the moments can be false: r²SCAN with a U gave both to LaCuO₃, whose films are paramagnetic metals (Wang et al., arXiv:2504.07369, 2025)."], "caution": "The crystal's structure or ground state is in some doubt; see the notes after the results.", "values": {"filled_shells": {"Ba 5p": {"electrons_per_atom": 6.0, "centre_eV": -12.08, "lower_mark_eV": -12.4, "upper_mark_eV": -12.0}, "Cu 3d": {"electrons_per_atom": 9.5, "centre_eV": -3.44, "lower_mark_eV": -4.5, "upper_mark_eV": -1.5}, "Mn 3d": {"electrons_per_atom": 5.2, "centre_eV": -3.52, "lower_mark_eV": -4.4, "upper_mark_eV": -1.4}, "Br 4p": {"electrons_per_atom": 5.6, "centre_eV": -2.06, "lower_mark_eV": -4.1, "upper_mark_eV": -0.7}}, "shares_within_0.3_eV_of_the_valence_band_top_percent": {"Br 4p": 79, "Mn 3d": 10, "Cu 3d": 9, "the rest": 1}, "shares_within_0.3_eV_of_the_conduction_band_bottom_percent": {"Br 4p": 49, "Cu 3d": 45, "Mn 3d": 1, "Ba 5d": 1, "the rest": 3}, "shares_of_the_highest_filled_state_percent": {"Br 4p": 82, "Mn 3d": 9, "Cu 3d": 8}, "shares_of_the_lowest_empty_state_percent": {"Br 4p": 47, "Cu 3d": 45, "Ba 5d": 4, "the rest": 4}, "other_spins_edge_below_the_valence_band_top_eV": 0.1, "other_spins_edge_above_the_conduction_band_bottom_eV": 3.5, "top_and_bottom_have_opposite_spins": false}, "structure": {"cell": {"a": 9.962, "b": 7.631, "c": 9.419, "beta": 91.56}, "sites": [["Ba", "2a", 0, 0, 0], ["Cu", "4i", 0.3574, 0, 0.7269], ["Mn", "2c", 0, 0, 0.5], ["Br", "4i", 0.2586, 0, 0.4999], ["Br", "4i", 0.3211, 0, 0.9716], ["Br", "8j", -0.0004, 0.2367, 0.7108]], "relaxed_in": "r²SCAN+U+rVV10 (U = 3 eV on Cu and 1.7 eV on Mn)", "starting_structure": "a calculated one from the Alexandria database"}, "ground_state": {"method": "r²SCAN+U+rVV10", "program": "our DFT code", "energy_above_hull_meV_per_atom": 104, "magnetic_order": "ferrimagnetic", "kind_of_order_is_decided_in_this_method": false}, "notes_on_the_results": {"notes": ["The highest energy at which Ba 5p holds most of the states is −11.95 eV, and the next band begins 6.75 eV above that.", "The remaining notes are on the crystal's structure and ground state.", "The magnetic order is undecided, since the lowest states are too close to rank with confidence.", "The electrons with a U may settle in several states, and this is the lowest that a search found in this cell."]}, "run_times": {"this_property": ["Our DFT code, r²SCAN+U+rVV10 single point with density of states, 2 runs (12 atoms, 75 k-points, 486-point k-mesh for the density of states, spin-polarised): 2.5 to 2.7 min each on 16 vCPUs (Intel Xeon).", "Of these, the runs added for the analysis of the shells (methods run: r²SCAN+U+rVV10) used 40 vCPU-minutes.", "Of these, the runs added for the analysis of the band edges (methods run: r²SCAN+U+rVV10) used 43 vCPU-minutes.", "A calculation may also rest on runs that weren't added for it."]}}